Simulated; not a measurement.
{"step": "W(CO)6* + O* → W(CO)5* + CO2*", "face": "W(110)", "about": "Part of a network of reactions for the thermal atomic layer deposition of W on itself. The slab was cut from the crystal at rev-vdW-DF2's lattice (a = 3.172 Å), and is 6.7 Å thick, with its lowest 50% of atoms held. In rev-vdW-DF2's tests of this slab with Cl, CO and an adatom, a finer k-mesh than the energies' moved an energy of adsorption by up to 0.04 eV (2.1%), a wider cell (where the site was the same) by 0.010 eV (0.5%), and more held layers by 0.02 eV (0.8%), where the percentages are of those energies' mean size.", "method": "Plane-wave PAW DFT in our DFT code. rev-vdW-DF2 made the structures and vibrations, from starts that learned potentials proposed, and r²SCAN+rVV10, optB88-vdW and RPBE are single points on those structures. optB88-vdW is close kin to rev-vdW-DF2, so their agreement shows little, and RPBE has no dispersion, so it binds large fragments too weakly. A star marks what is adsorbed. Each fragment is alone in its cell on a clean face, where a film that grows is crowded and rough. Energies are electronic, with no zero-point energy unless they say so. The slab is W100, with its lowest 50 atoms held, in a cell of 1.78 nm² by 27.5 Å, with a dipole correction. Its k-mesh is 2×2 shifted for structures and 3×3 shifted for energies, which are extrapolated from a Gaussian smearing of 0.2 eV. Each energy had a search for lower electronic states. rev-vdW-DF2's also tested for a magnet, and the other methods have spin only where it found one. Wavenumbers are with the slab held still, so by the reduced mass the stretch of a bond to one of its atoms is too low, by up to about half where that atom is much the lighter. Reactants and products are each at their lowest found, and apart, from runs that aren't among those timed here. For a metal complex that any cycle doses, a whole silane, H2, O2, O3 and N2O, that is only among the forms in which it lands from the gas. Atoms count as bonded within 1.22 times the sum of their covalent radii plus 0.1 Å, and hollows of different stacking aren't told apart.", "search": "The learned potential PET-MAD began 36 scans and 80 guesses with the bonds half made, and refined the lowest. Another learned potential climbed from 32 copies of the lowest tops. DFT tried 2 of the lowest paths, and a lower one may exist. Moves between sites and conformers are taken to be faster than the step. One calculator jumped between all these structures, which is the likely cause of any warning on its trajectory's energy.", "known_errors": ["Against 15 barriers of small molecules on Ru, Rh, Ir and NiAl, derived from measurements (three are those of functionals that match molecular beams, one of them RPBE), the mean absolute error was 0.41 eV (46% of the mean size) in rev-vdW-DF2, 0.50 (55%) in r²SCAN+rVV10, 0.35 (39%) in optB88-vdW and 0.16 (18%) in RPBE. On average rev-vdW-DF2 put the 7 from the gas 0.56 eV (77%) too low, the 5 splittings on the surface 0.29 eV (31%) too low and the 3 recombinations 0.28 eV (22%) too high. In rev-vdW-DF2, 29 differences between them of over 0.2 eV (0.87 on average) were 58% off, and 86% had the right sign. So rev-vdW-DF2 missed our pass mark (0.2 eV and 25%, with differences under 50% off and 85% right in sign). RPBE met it. Trends between faces are barely tested. No measured case had a halogen, a precursor or a large ligand, or was on Mo or a silicide.", "In all 26 whole reactions that were checked against tabulated enthalpies (of metal halides, carbonyls and RuO₄), all four methods put the way from the gaseous precursor to the film too far uphill, by a mean 1.6 to 1.9 eV a molecule (47% to 57% of the mean size). Their spread doesn't show this error, and how it's shared among the steps is unknown.", "A random 162 steps were searched again on PET-MAD alone, about three times as hard and from another seed. In rev-vdW-DF2 its top was over 0.1 eV lower (about 14% of a typical barrier) in 24, and that much higher in 11. Only 10 of the lower ones were converged saddles that lead to the products, and those were at most 0.5 eV lower.", "As a test of the program alone, VASP made r²SCAN+rVV10 single points on the same structures for 1099 steps of smaller fragments without spin. Its barriers differed from our DFT code's by a mean 0.004 eV (0.6% of their mean size), and by at most 0.03."], "outcome": "The top is a saddle that was converged on DFT's forces, with a negative curvature along its mode. DFT relaxations from its two sides gave the structures before and after it. Those could stop at 0.05 eV/Å, so either may be a shelf and no true minimum. It's the highest point of a path of several stages, not all of which DFT followed. The reactants are still whole on both sides of this saddle, so it only changes how they're bound. A further search went on from there towards the products, and its top lies 1.82 eV lower in rev-vdW-DF2.", "top_above_the_reactants_eV": {"rev-vdW-DF2": 0.05, "r²SCAN+rVV10": -0.01, "optB88-vdW": 0.02, "RPBE": 0.64, "range": "0.65 eV, 361% of their mean size (0.06 eV without RPBE)"}, "reaction_energy_eV": {"rev-vdW-DF2": -4.31, "r²SCAN+rVV10": -4.94, "optB88-vdW": -3.72, "RPBE": -2.29, "range": "2.65 eV, 69% of their mean size (1.22 eV without RPBE)", "signs": "agree"}, "rates": {"about": "By transition-state theory, at kT/h over the highest in free energy of the top and the two sides, with no tunnelling, diffusion or count of equivalent paths. Where two fragments meet, a constant is per site, and is to be multiplied by both coverages. The adsorbate's atoms vibrate harmonically on a rigid slab, with imaginary modes and those under 50 cm⁻¹ raised to that, which understates the entropy of what is loosely bound.", "°C": [200, 300, 400], "forward": {"rev-vdW-DF2_zero_point_change_to_the_top_eV": -0.03, "rev-vdW-DF2_prefactor_over_the_top_at_300_°C_per_s": "6.6e+11", "log10_rate_constant_per_s": {"rev-vdW-DF2": [11.6, 11.7, 11.7], "r²SCAN+rVV10": [12.2, 12.2, 12.1], "optB88-vdW": [11.9, 11.9, 11.9], "RPBE": [5.3, 6.4, 7.2], "range": [6.9, 5.8, 4.9], "range_without_RPBE": [0.6, 0.5, 0.4]}}, "backward": {"rev-vdW-DF2_zero_point_change_to_the_top_eV": 0.12, "rev-vdW-DF2_prefactor_over_the_top_at_300_°C_per_s": "7.8e+15", "log10_rate_constant_per_s": {"rev-vdW-DF2": [-31.9, -23.5, -17.6], "r²SCAN+rVV10": [-38.0, -28.5, -21.9], "optB88-vdW": [-25.3, -18.1, -13.0], "RPBE": [-16.8, -11.0, -6.9], "range": [21.2, 17.5, 15.0], "range_without_RPBE": [12.7, 10.4, 8.9]}}}, "in_rev-vdW-DF2": {"apart": {"W(CO)6*": "O to 1 W", "O*": "O to 3 W", "W(CO)5*": "W to 4 W; C to 3 W (×4); O to 1 W (×2)", "CO2*": "O to 2 W; C to 3 W; O to 1 W"}, "along_the_path": {"before": {"eV_against_the_top_on_the_structures_mesh": -0.16, "parting_W1–C4_Å": 2.01, "forming_C4–O14_Å": 3.09, "bonded": "O to 1 W; O to 3 W"}, "top": {"eV_against_the_top_on_the_structures_mesh": 0.0, "parting_W1–C4_Å": 2.04, "forming_C4–O14_Å": 2.79, "bonded": "O to 1 W (×2); O to 3 W"}, "after": {"eV_against_the_top_on_the_structures_mesh": -3.81, "parting_W1–C4_Å": 2.14, "forming_C4–O14_Å": 2.94, "bonded": "W to 3 W; C to 3 W (×3); O to 1 W (×3); O to 3 W"}}, "at_the_top": {"bonds_to_the_slab_Å": {"O5–W(s)": [2.34], "O9–W(s)": [2.47], "O14–W(s)": [2.04, 2.07, 2.11]}, "own_bonds_Å": {"W1–C2": 2.06, "C2–O3": 1.15, "W1–C4": 2.04, "C4–O5": 1.18, "W1–C6": 2.06, "C6–O7": 1.15, "W1–C8": 2.05, "C8–O9": 1.17, "W1–C10": 2.07, "C10–O11": 1.15, "W1–C12": 2.06, "C12–O13": 1.15}, "bader_charge_e": -1.37, "bader_charges_e": {"W1": 1.61, "C2": 0.85, "O3": -1.09, "C4": 0.72, "O5": -1.19, "C6": 0.87, "O7": -1.09, "C8": 0.74, "O9": -1.18, "C10": 0.84, "O11": -1.1, "C12": 0.85, "O13": -1.09, "O14": -1.14}, "work_function_eV": {"clean": 5.04, "with_it": 4.62}, "d_band_centre_of_the_bonded_atoms_when_clean_eV": 0.01, "largest_move_of_a_slab_atom_Å": 0.13, "wavenumbers_cm-1": "40i 13 21 28 41 46 66 67 69 76 83 102 114 124 159 266 333 339 348 355 374 379 386 410 417 423 437 457 460 485 500 507 511 559 561 569 1774 1820 1991 1997 2012 2072", "structure_Å": "W1 0.00 0.00 4.15; C2 -1.38 -0.18 5.67; O3 -2.12 -0.27 6.55; C4 1.57 0.30 2.88; O5 2.60 0.58 2.39; C6 0.03 2.05 4.40; O7 0.05 3.19 4.52; C8 -1.63 0.29 2.95; O9 -2.69 0.51 2.51; C10 -0.03 -2.05 3.88; O11 -0.04 -3.20 3.80; C12 1.42 -0.24 5.63; O13 2.18 -0.36 6.48; O14 0.41 2.21 1.21; W(s) 2.86 0.44 0.06; W(s) -2.75 0.51 0.04; W(s) 0.03 0.50 0.04; W(s) -0.95 3.14 0.01; W(s) 1.86 3.10 0.03"}}, "notes": ["W(CO)6* is taken as it lands from the gas, with no full bond from its W to the slab. A form with one may be much lower, and may be the one in which it lands on another face.", "Whatever has over nine atoms other than H is in a wider cell than the rest. Each energy is taken against its own cell's clean slab."], "notes_on_the_results": {"doubts": ["The minimum just before the top, with the reactants side by side, lies 0.12 eV below them apart, so the barrier from there is that much higher."]}, "run_times": ["a search for a fragment's poses with the learned potential PET-MAD (113 atoms): 1,053 s on 16 vCPUs (Intel Xeon).", "a search for a step's saddles with the learned potential PET-MAD, 2 runs (114 atoms): 2,750 to 4,774 s each on 16 vCPUs (AMD EPYC, Intel Xeon).", "rev-vdW-DF2 search for a saddle and its ends in our DFT code, with the learned potential PET-MAD choosing the steps, 2 runs (114 atoms): 4,841 to 6,877 s each on 16 vCPUs (AMD EPYC, Intel Xeon).", "rev-vdW-DF2 relaxation of a slab in our DFT code (100 atoms): 89 s on 16 vCPUs (AMD EPYC).", "rev-vdW-DF2 single point on a slab in our DFT code, with a search for lower electronic states, 2 runs (100 atoms): 181 to 1,308 s each on 16 vCPUs (AMD EPYC, Intel Xeon).", "r²SCAN+rVV10 single point on a slab in our DFT code, with a search for lower electronic states, 2 runs (100 to 114 atoms): 409 to 1,417 s each on 16 vCPUs (AMD EPYC, Intel Xeon).", "optB88-vdW single point on a slab in our DFT code, with a search for lower electronic states, 2 runs (100 to 114 atoms): 210 to 369 s each on 16 vCPUs (AMD EPYC, Intel Xeon).", "RPBE single point on a slab in our DFT code, with a search for lower electronic states, 2 runs (100 to 114 atoms): 103 to 161 s each on 16 vCPUs (AMD EPYC, Intel Xeon).", "searches for saddles and their ends with a learned potential, and not DFT (114 atoms): 23 s on one shared H100.", "a run of our DFT code that needed more memory (114 atoms): 468 s on 16 vCPUs (Intel Xeon).", "rev-vdW-DF2 single point on a slab in our DFT code, with a search for lower electronic states (114 atoms): 264 s on 32 vCPUs (AMD EPYC).", "rev-vdW-DF2 force constants of an adsorbate by finite differences in our DFT code, 3 runs (114 atoms): 1,127 to 1,603 s each on 16 vCPUs (AMD EPYC)."]}